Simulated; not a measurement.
{"formula": "Ba3Sc2O5F2", "space_group": "I4/mmm", "property": "refractive index and optical absorption", "method": {"name": "r²SCAN by independent particles, moved to HSE06's gap, without excitons, local fields, phonons or spin–orbit coupling", "program": "dft", "known_error": "In our tests on 54 crystals with direct gaps over 1.2 eV, it missed the refractive index measured below the gap by 3% on average, while Abbe numbers were about a quarter too high, and absorption near the edge was often only half the measured."}, "notes": ["Coordinates of k are in the reciprocal axes of the conventional cell.", "The remaining notes are on the crystal's structure and ground state.", "The gap in r²SCAN is typically 20 to 30% too narrow, by our tests."], "values": {"refractive_index_at_long_wavelengths": 1.87, "electronic_permittivity": 3.5, "refractive_index_at_589_nm": 1.9, "refractive_index_at_589_nm_by_polarisation": {"across c": 1.91, "along c": 1.89}, "birefringence_at_long_wavelengths": 0.021, "birefringence_at_589_nm": 0.024, "abbe_number": 41, "onset_of_direct_absorption_at_1_per_μm_eV": 5.79, "onset_above_band_gap_eV": 0.31, "onset_of_direct_absorption_at_10_per_μm_eV": 6.06, "direct_absorption_at_589_nm_per_μm": 0, "efficiency_of_an_ideal_solar_cell_0.5_μm_thick_by_direct_absorption_percent": 0.0}, "structure": {"cell": {"a": 4.154, "c": 22.146}, "sites": [["Ba", "2a", 0, 0, 0], ["Ba", "4e", 0, 0, 0.1755], ["Sc", "4e", 0, 0, 0.4097], ["O", "2b", 0, 0, 0.5], ["O", "8g", 0, 0.5, 0.1014], ["F", "4e", 0, 0, 0.2998]], "relaxed_in": "r²SCAN", "starting_structure": "a calculated one, made by putting other elements into a structure from the Materials Project or the Crystallography Open Database and relaxing it with the learned potential PET-OMat"}, "ground_state": {"method": "r²SCAN", "program": "dft", "energy_above_hull_meV_per_atom": 0, "magnetic_order": "none"}, "notes_on_the_results": {"notes": ["Every transition is moved up by 1.06 eV, which makes the least direct gap 5.71 eV, as in HSE06. The band gap in HSE06 is 5.47 eV, and without phonons nothing is absorbed between the two.", "The transition across r²SCAN's least direct gap, at the zone-boundary point k = (0, 0, 1), is weak: its Kane energy 2|p|²/m is 0.05 eV, as a mean over polarisations (0.07 across c and 0.00 along c). That is summed over the 2 transitions within about 0.03 eV of the lowest. The first transition at that point whose mean Kane energy is 1 eV or more lies 0.09 eV higher.", "Some polarisation reaches 1 per μm at 5.78 eV, and at 6.22 eV all of them do, a spread of 0.44 eV. By axis, it is first reached at 5.78 eV across c and 6.22 eV along c.", "Up to 13 eV, the mean ε₂, smoothed, has peaks of 4.7 at 7.7 eV and 6.1 at 10.5 eV.", "The onsets share the error of HSE06's gap. In our tests on crystals other than halides to which it gave 4 to 6 eV, HSE06 missed 14 measured band gaps by 0.4 eV on average, nearly always too narrow, and 28 edges of absorption by as much, either way."]}, "run_times": {"this_property": ["HSE06 single point with band energies (12 atoms, 25 k-points, bands at 4 k-points): 12 s on 16 vCPUs (AMD EPYC).", "r²SCAN single point with independent-particle optics, 2 runs (12 atoms, 100 k-points): 13 s (1 k-point for the optics, 50 empty bands) and 3.3 min (65 empty bands) on 4 vCPUs (AMD EPYC).", "Together these used 17 vCPU-minutes."]}}